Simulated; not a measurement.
{"material": "Cu₃Sn with Fe on 12 of 30 Cu sites and Al on 5 of 10 Sn sites", "family": "alloyed compounds of solder joints and wire bonds", "design": {"compound": "Cu3Sn", "pad_additive": "Fe", "pad_percent": 40, "solder_additive": "Al", "solder_percent": 50}, "formula": "Cu18Fe12Sn5Al5", "started_from": "a measured structure of the plain compound (Müller and Lidin, Acta Crystallographica B, 2014; Crystallography Open Database 2310774)", "space_group_of_that_start": "Cmcm", "method": "r²SCAN, at 0 K, with the cell and atoms relaxed and without spin–orbit coupling", "check_against_measurements": {"summary": "For plain compounds the change of volume passed its check against diffraction, where differences between two missed by 1.6 percentage points (root mean square, 106 crystals), or 2.1 for those of Fe and Co (19). So did an additive's effect on it in alloys without Fe or Co, missing by 0.8 in 10 series. The heat was compared with calorimetry on 52 crystals, and on 11 additions, whose effects it missed by 3.7 kJ for each mole of atoms, against a bar of 2.5, and the energy above rivals is unchecked.", "properties": {"change of volume": {"bar": "missed, with an error in an additive's effect of 1.01 percentage points in alloys with Fe or Co, the only ones that missed, against a bar of 1 and 1.7 for predicting no change", "least_change_taken_as_resolved": "2.2 percentage points"}, "heat of reaction": {"bar": "missed, with an error in a change of 11 kJ for each mole of atoms, against a bar of 8 and 27 for predicting no change", "least_change_taken_as_resolved": "11.1 kJ/mol of atoms"}}}, "warnings": "The compound is in the lowest of the ordered structures that were tried, which isn't always the one that is known, and it may form only when hot or under pressure. Most measured compounds of Cu, Ni, Fe and Co give out more heat than is calculated, so a positive heat needn't mean that one doesn't form. The rivals are the elements and a list of binary compounds, calculated in the same way, with no solid solutions or ternary compounds. Phonons aren't tested.", "volume_change_on_forming_from_the_solid_elements_percent": -6.89, "heat_of_formation_kJ_per_mole_of_atoms": -5.36, "energy_above_its_rivals_kJ_per_mole_of_atoms": 5.24, "rivals_lowest_mixture_by_shares_of_the_atoms": {"Fe": 0.25, "Cu3Al": 0.433, "CuSn": 0.25, "Fe3Al": 0.067}, "largest_move_of_an_atom_on_relaxing_angstrom": 0.45, "largest_strain_of_the_cells_shape_percent": 1.2, "passes_the_test_of_stability": true, "test_of_stability": "On relaxing, no atom moves by over 0.6 Å and the cell's shape strains by at most 12%. The crystal also lies at most 5 kJ for each mole of atoms above its rivals, or, if the compound without additives already lies above its own rivals, at most 5 kJ more than that.", "volume_cubic_angstrom_per_atom": 13.139, "density_g_per_cm3": 8.033, "structure_before_relaxing": {"cell_angstrom": [[4.1386, 0.0, 0.0], [0.0, 2.6362, 22.8228], [0.0, -2.6362, 22.8228]], "symbols": ["Cu", "Cu", "Cu", "Fe", "Cu", "Fe", "Fe", "Cu", "Fe", "Cu", "Cu", "Cu", "Cu", "Cu", "Cu", "Fe", "Fe", "Cu", "Cu", "Fe", "Fe", "Cu", "Fe", "Cu", "Cu", "Fe", "Fe", "Cu", "Cu", "Fe", "Sn", "Sn", "Al", "Al", "Sn", "Sn", "Al", "Al", "Al", "Sn"], "fractional_positions": [[0.0, 0.9691, 0.9691], [0.5, 0.0309, 0.0309], [0.0, 0.8696, 0.8696], [0.5, 0.1304, 0.1304], [0.0, 0.7692, 0.7692], [0.5, 0.2308, 0.2308], [0.0, 0.6692, 0.6692], [0.5, 0.3308, 0.3308], [0.0, 0.5686, 0.5686], [0.5, 0.4314, 0.4314], [0.0, 0.7775, 0.2545], [0.5, 0.2225, 0.7455], [0.5, 0.7455, 0.2225], [0.0, 0.2545, 0.7775], [0.0, 0.1693, 0.6625], [0.5, 0.8307, 0.3375], [0.5, 0.3375, 0.8307], [0.0, 0.6625, 0.1693], [0.0, 0.0683, 0.5631], [0.5, 0.9317, 0.4369], [0.5, 0.4369, 0.9317], [0.0, 0.5631, 0.0683], [0.0, 0.968, 0.464], [0.5, 0.032, 0.536], [0.5, 0.536, 0.032], [0.0, 0.464, 0.968], [0.0, 0.8673, 0.3651], [0.5, 0.1327, 0.6349], [0.5, 0.6349, 0.1327], [0.0, 0.3651, 0.8673], [0.0, 0.4662, 0.4662], [0.5, 0.5338, 0.5338], [0.0, 0.3662, 0.3662], [0.5, 0.6338, 0.6338], [0.0, 0.2661, 0.2661], [0.5, 0.7339, 0.7339], [0.0, 0.1663, 0.1663], [0.5, 0.8337, 0.8337], [0.0, 0.0668, 0.0668], [0.5, 0.9332, 0.9332]]}, "structure_after_relaxing": {"cell_angstrom": [[4.2632, 0.0, 0.0], [0.0, 2.6774, 23.0225], [0.0, -2.6774, 23.0225]], "symbols": ["Cu", "Cu", "Cu", "Fe", "Cu", "Fe", "Fe", "Cu", "Fe", "Cu", "Cu", "Cu", "Cu", "Cu", "Cu", "Fe", "Fe", "Cu", "Cu", "Fe", "Fe", "Cu", "Fe", "Cu", "Cu", "Fe", "Fe", "Cu", "Cu", "Fe", "Sn", "Sn", "Al", "Al", "Sn", "Sn", "Al", "Al", "Al", "Sn"], "fractional_positions": [[0.0, 0.97187, 0.97187], [0.5, 0.03502, 0.03502], [-0.0, 0.86567, 0.86567], [0.5, 0.13017, 0.13017], [-0.0, 0.76981, 0.76981], [0.5, 0.22107, 0.22107], [0.0, 0.66882, 0.66882], [0.5, 0.33276, 0.33276], [0.0, 0.57706, 0.57706], [0.5, 0.42841, 0.42841], [-0.0, 0.78304, 0.25679], [0.5, 0.2245, 0.74781], [0.5, 0.74781, 0.2245], [0.0, 0.25679, 0.78304], [0.0, 0.16964, 0.65519], [0.5, 0.84884, 0.32211], [0.5, 0.32211, 0.84884], [0.0, 0.65519, 0.16964], [0.0, 0.06442, 0.57073], [0.5, 0.92396, 0.43143], [0.5, 0.43143, 0.92396], [0.0, 0.57073, 0.06442], [-0.0, 0.96108, 0.46698], [0.5, 0.03198, 0.53976], [0.5, 0.53976, 0.03198], [0.0, 0.46698, 0.96108], [-0.0, 0.87483, 0.36634], [0.5, 0.1337, 0.62711], [0.5, 0.62711, 0.1337], [0.0, 0.36634, 0.87483], [0.0, 0.46589, 0.46589], [0.5, 0.53683, 0.53683], [0.0, 0.36461, 0.36461], [0.5, 0.6313, 0.6313], [-0.0, 0.26502, 0.26502], [0.5, 0.7325, 0.7325], [0.0, 0.16727, 0.16727], [0.5, 0.83332, 0.83332], [0.0, 0.06986, 0.06986], [0.5, 0.93248, 0.93248]]}, "additives_sites": "One ordered arrangement, the lowest that the learned potential PET-MAD found on relaxing candidates. It also gave the starting volume.", "moments_from_a_parallel_start_bohr_magnetons": [0.0, 0.0, 0.0, 2.59, 0.0, 2.66, 2.65, -0.0, 2.69, -0.0, -0.0, -0.0, -0.0, -0.0, 0.0, 2.63, 2.63, 0.0, 0.0, 2.72, 2.72, 0.0, 2.64, -0.0, -0.0, 2.64, 2.72, 0.0, 0.0, 2.72, -0.0, -0.04, -0.0, -0.12, -0.03, -0.06, -0.12, -0.0, -0.09, 0.0], "run_times": ["search of arrangements with the learned potential PET-MAD (40 atoms): 873 s on 16 vCPUs (AMD EPYC).", "r²SCAN relaxation of the cell, 2 runs (40 atoms): 4,853 to 5,148 s each on 16 vCPUs (Intel Xeon).", "r²SCAN relaxation of the cell, 2 runs (40 atoms): 3,775 to 4,833 s each on 60 vCPUs (Intel Xeon)."]}